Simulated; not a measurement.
{"formula": "Ba4YCuW2O12", "space_group": "P4/mmm", "property": "electronic permittivity and Born charges", "method": {"name": "HSE06 perturbation theory, with the ions held, on the structure from r²SCAN", "program": "dft", "known_error": "In our tests of HSE06 on 19 crystals without moments, the electronic permittivity was typically 2% from the measured one, and at worst 35% too low."}, "notes": ["The indices and the reflectance, at normal incidence, hold well below the gap and above the vibrations, and the polarisability is by Clausius and Mossotti's relation. A single permittivity is a mean over directions, and the single index and the reflectance follow from the mean electronic permittivity. The principal indices are listed lowest first, and the birefringence is their spread.", "Tensors have x along a and y in the plane of a and b, and a Born tensor is that of the atom at its site's listed position, with a row for each direction of the field. An element's sites are numbered in the structure's order.", "The values leave out spin–orbit coupling.", "The remaining notes are on the crystal's structure and ground state.", "r²SCAN binds monovalent Cu in oxides too weakly against divalent Cu and the metal, by about 0.1 eV for each Cu atom in our test against measurement. So it makes Cu₂O unstable against CuO and Cu, though the real one is stable.", "r²SCAN puts Cu's and Ag's filled d levels too high, so such a compound's gap is typically 0.8 to 1.5 eV too narrow, and can close."], "caution": "Some of these results are doubtful; see the notes after them.", "values": {"electronic_permittivity": 4.5, "refractive_index": 2.12, "principal_refractive_indices": [2.12, 2.122, 2.122], "birefringence": 0.002, "reflectance_below_the_gap": 0.129, "electronic_polarisability_Å3_per_formula_unit": 37.1, "electronic_permittivity_tensor": [[4.5, 0, 0], [0, 4.5, 0], [0, 0, 4.5]], "born_charges_e": [{"site": "Ba", "mean": 2.8, "tensor": [[2.7, 0, 0], [0, 2.91, 0], [0, 0, 2.8]]}, {"site": "Y", "mean": 4.92, "tensor": [[4.97, 0, 0], [0, 4.97, 0], [0, 0, 4.82]]}, {"site": "Cu", "mean": 1.31, "tensor": [[1.28, 0, 0], [0, 1.28, 0], [0, 0, 1.36]]}, {"site": "W1", "mean": 7.32, "tensor": [[7.35, 0, 0], [0, 7.35, 0], [0, 0, 7.26]]}, {"site": "W2", "mean": 7.56, "tensor": [[7.61, 0, 0], [0, 7.61, 0], [0, 0, 7.45]]}, {"site": "O1", "mean": -2.78, "tensor": [[-1.86, 0, 0], [0, -1.86, 0], [0, 0, -4.64]]}, {"site": "O2", "mean": -2.58, "tensor": [[-1.83, 0, 0], [0, -1.83, 0], [0, 0, -4.07]]}, {"site": "O3", "mean": -2.81, "tensor": [[-3.34, -1.55, 0], [-1.55, -3.34, 0], [0, 0, -1.76]]}, {"site": "O4", "mean": -2.59, "tensor": [[-2.92, -1.01, 0], [-1.01, -2.92, 0], [0, 0, -1.92]]}]}, "structure": {"cell": {"a": 5.876, "c": 8.365}, "sites": [["Ba", "4i", 0, 0.5, 0.2659], ["Y", "1a", 0, 0, 0], ["Cu", "1d", 0.5, 0.5, 0.5], ["W", "1b", 0, 0, 0.5], ["W", "1c", 0.5, 0.5, 0], ["O", "2g", 0, 0, 0.2661], ["O", "2h", 0.5, 0.5, 0.2272], ["O", "4j", 0.2666, 0.2666, 0], ["O", "4k", 0.2304, 0.2304, 0.5]], "relaxed_in": "r²SCAN", "starting_structure": "a calculated one from the Materials Project"}, "ground_state": {"method": "r²SCAN", "program": "dft", "energy_above_hull_meV_per_atom": 39, "magnetic_order": "none"}, "notes_on_the_results": {"notes": ["Where the gap without exact exchange is narrow or closed, as it is here, HSE06's electronic permittivity can be far off.", "The structure's stability wasn't tested in HSE06. In r²SCAN a vibration at Γ is imaginary, at 85i cm⁻¹."]}, "run_times": {"this_property": ["HSE06 single point (20 atoms, 36 k-points): 24 s on 16 vCPUs (AMD EPYC).", "HSE06 DFPT permittivity and Born charges with their ground state (20 atoms, 36 k-points, further k-points of its own for the field's response): 55 s on 32 vCPUs (AMD EPYC).", "Together these used 36 vCPU-minutes."]}}